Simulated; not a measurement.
{"formula": "Ba3Bi2TeO9", "space_group": "P-3c1", "property": "the gap and the moments in a hybrid functional", "method": {"name": "a hybrid functional, starting from the crystal as relaxed in r²SCAN", "program": "dft", "settings": {"hybrid": "r2SCAN0"}, "run_in": "r²SCAN0", "as_run": ["The DFT code calculated the crystal as relaxed in r²SCAN, with no atom moved, in r²SCAN0, which has 25% exact exchange at every range, with the rest of exchange and correlation from r²SCAN."], "in_general": "Bands and any moments are made self-consistent in the hybrid from the ground state's magnetic order, with atoms held and without spin–orbit coupling. The less a crystal screens, the more exact exchange it needs. In our tests against 125 nonmagnetic solids' measured gaps, HSE06 was mostly nearer where PBE0 gave under 5 eV, which averaged 0.5 too wide. PBE0 was nearer above. Beyond 6.5 eV both fell short. The DFT code gives the levels and the moments, and our own scripts find the band edges among them.", "caveats": ["Spin–orbit coupling, which is left out, may narrow this gap. In our tests on 266 insulators with bismuth, pooled over methods from PBE and r²SCAN to hybrids and G₀W₀, it took 0.45 eV off the gap in the median, and up to 1.7."]}, "notes": ["The DFT code calculated the crystal as relaxed in r²SCAN, with no atom moved, in r²SCAN0, which has 25% exact exchange at every range, with the rest of exchange and correlation from r²SCAN."], "values": {"band_gap_by_r²SCAN0_in_eV": 4.06}, "structure": {"cell": {"a": 6.212, "c": 14.819}, "sites": [["Ba", "2a", 0, 0, 0.25], ["Ba", "4d", "1/3", "2/3", 0.081], ["Bi", "4d", "1/3", "2/3", 0.3324], ["Te", "2b", 0, 0, 0], ["O", "6f", 0.4459, 0, 0.25], ["O", "12g", 0.0759, 0.2857, 0.9248]], "relaxed_in": "r²SCAN", "starting_structure": "a measured one from the Crystallography Open Database"}, "notes_on_the_results": {"notes": ["Band gap (r²SCAN0): 4.06 eV, indirect, from a point near k = (0.01, 0.25, 0.11) to Γ. At their nearest, the two edges' k-points lie 0.30 Å⁻¹ apart. The least direct gap is 4.21 eV, at Γ. Spin–orbit coupling, which is left out, may narrow this gap. In our tests on 266 insulators with bismuth, pooled over methods from PBE and r²SCAN to hybrids and G₀W₀, it took 0.45 eV off the gap in the median, and up to 1.7. r²SCAN's own gap is 2.61 eV, and its least direct gap is 2.74 eV. Here k is in the reciprocal axes of the conventional cell."]}, "run_times": {"this_calculation": ["r²SCAN0 single point with band energies (30 atoms, 36 k-points, bands at 6 k-points): 1.9 min on 16 vCPUs (Intel Xeon)."]}}